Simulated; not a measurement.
{"formula": "Fe2BP3O12", "space_group": "P6_3/m", "property": "relaxed structure and ground state", "method": {"name": "PBEsol", "program": "VASP 6.6.1", "in_general": "The crystal is relaxed with density functional theory in VASP, a plane-wave PAW code, using PBEsol, a GGA functional, with spin. DFT starts from a learned potential's guess (PET-MAD or PET-OMat) where that lies near the starting structure, and from the starting structure too where the guess goes far. A few collinear magnetic orders are tried wherever a moment survives, and the relaxation keeps the starting symmetry unless such an order lowers it. All this is at 0 K, for perfectly ordered crystals, without zero-point energy, spin–orbit coupling, a Hubbard U or long-range dispersion forces. VASP gives the energies, forces and stresses, and our own optimiser moves the atoms and the cell, with the stress corrected for the finite cutoff."}, "structure": {"cell": {"a": 8.056, "c": 7.44}, "sites": [["Fe", "4f", "1/3", "2/3", 0.0469], ["B", "2a", 0, 0, 0.25], ["P", "6h", 0.3609, 0.0445, 0.25], ["O", "6h", 0.0577, 0.1904, 0.25], ["O", "6h", 0.1259, 0.5232, 0.25], ["O", "12i", 0.164, 0.729, 0.5793]], "relaxed_in": "PBEsol", "starting_structure": "a measured one from the Crystallography Open Database", "before_relaxation": {"space_group": "P6_3/m", "cell": {"a": 8.031, "c": 7.409}, "sites": [["Fe", "4f", "1/3", "2/3", 0.0481], ["B", "2a", 0, 0, 0.25], ["P", "6h", 0.3604, 0.045, 0.25], ["O", "6h", 0.0571, 0.1904, 0.25], ["O", "6h", 0.1263, 0.5214, 0.25], ["O", "12i", 0.1624, 0.7282, 0.5797]]}}, "values": {"volume_Å3_per_atom": 11.62, "density_g_per_cm3": 3.24, "formation_energy_eV_per_atom": -2.016, "band_gap_eV": 1.25, "least_direct_gap_eV": 1.27, "magnetic_order": "antiferromagnetic", "net_spin_moment_μB_per_formula_unit": 0.0, "largest_atomic_spin_moment_μB": 3.73}, "measured": ["Measured at an unlisted temperature: a = 8.031 Å and c = 7.409 Å (Zhang et al., Journal of Solid State Chemistry, 2010; COD 1563586). The relaxed volume is 1.0% larger. In the measured cell, the relaxed fractional coordinates put every atom within 0.02 Å of its measured place."], "notes_on_the_results": {"notes": ["Relaxed Fe₂BP₃O₁₂: space group P6_3/m, 36 atoms in the primitive cell, 11.62 Å³ per atom, 3.24 g/cm³", "Neighbours: Fe has 6 O (3 at 1.92 and 3 at 2.12 Å) [FeO₆ octahedron, uneven bonds, angles 75 to 98°]. B has 3 O at 1.36 Å. P has 4 O (2 at 1.52, 1 at 1.54 and 1 at 1.59 Å). O1 has 1 B at 1.36 Å and 1 P at 1.59 Å (B–O–P 136°). O2 has 1 P at 1.54 Å and 2 Fe at 2.12 Å. O3 has 1 P at 1.52 Å and 1 Fe at 1.92 Å (P–O–Fe 142°). The shortest Fe–Fe distance is 3.02 Å.", "Formation energy: −2.016 eV per atom, from hcp Fe (space group P6_3/mmc, antiferromagnetic in PBEsol, unlike the real metal; PBEsol puts this form 36 meV per atom lower than bcc Fe), α-rhombohedral B (space group R-3m), black P (space group Cmce; measured enthalpies usually start from red P or else from white P, which lies higher) and O₂ molecules.", "Magnetism: antiferromagnetic, with no net moment. Spins are opposed in all of the Fe–Fe pairs at 3.02 Å. The spins form alternating (111) layers, 1.8 Å apart. The moments within atomic spheres, whose radii are about 0.4 of each atom's shortest bond and so grow with it, are Fe ±3.73, O3 ±0.10 μB.", "This is the lowest state found from ten collinear starts. On the structure relaxed from parallel spins, rougher runs with fewer k-points give the states these energies in meV per Fe, by the share of Fe–Fe pairs that are opposed: this order (all at 3.02 Å and none at 4.70 Å), −52; all at 3.02 Å and 1/3 at 4.70 Å, −44; all at 3.02 Å and 2/3 at 4.70 Å, −36; none at 3.02 Å and all at 4.70 Å, −32; parallel, 0. With each relaxed and with the full k-points, this state lies 52 meV per Fe below parallel spins. The list leaves out further states, from −28 up.", "Band gap (PBEsol): 1.25 eV, indirect, from L to Γ. The least direct gap is 1.27 eV, at A."]}, "run_times": {"this_calculation": ["The learned potential PET-OMat, first guess at the structure, which DFT may not use (36 atoms): 12 s on 4 vCPUs (AMD EPYC).", "VASP, PBEsol single point, 14 runs: from 72 s (36 atoms, 3×3×3 k-mesh, light settings) to 26 min (72 atoms, 24 k-points, spin-polarised, light settings) on 32 vCPUs, summing to 2.0 h.", "The learned potential PET-OMat, finite-difference Hessian to precondition DFT's relaxation, 4 runs (36 atoms): 10 to 12 s each on 4 vCPUs (Intel Xeon), summing to 43 s.", "VASP, PBEsol relaxation, 4 runs (36 atoms): from 4.0 min (80 k-points, 3 steps) to 17 min (36 k-points, spin-polarised, 4 steps) on 32 vCPUs, summing to 38 min.", "VASP, PBEsol single point with band energies (36 atoms, 4×4×4 k-mesh, bands at 90 k-points, spin-polarised): 46 min on 32 vCPUs (Intel Xeon).", "Together these used 108 vCPU-hours."]}}